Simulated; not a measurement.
{"material": "amorphous Ni₅₁Cu₃₀P₁₉", "nominal_atomic_percent": {"Cu": 30.0, "Ni": 51.0, "P": 19.0}, "how_its_cells_were_made": "The learned potential PET-MAD-S 1.6 cooled 6 melts of about 100 atoms (starting temperature 1500 to 1800 K) at 16 to 20 K/ps, with its pressure corrected to DFT's, to 45% of their starting temperature, and then to 300 K in a few ps. VASP, in r²SCAN at one k-point, without spin, then relaxed each glass's atoms and volume at 0 K. So fast a quench leaves more disorder than a real glass has, and the composition may really crystallise or unmix.", "cell": "Number 3 of 6. One cell's values scatter about the glass's.", "atoms_in_the_cell": {"Cu": 29, "Ni": 50, "P": 19}, "structure": {"method": "A learned potential's quench, relaxed in r²SCAN by VASP.", "cubic_cell_side_angstrom": 10.356, "positions_angstrom": {"Cu": [[2.79, 0.54, 4.99], [8.67, 5.1, 1.3], [6.57, 4.34, 0.15], [2.68, 6.23, 3.44], [7.4, 2.73, 1.92], [4.57, 3.86, 1.71], [4.28, 5.67, 9.12], [0.46, 9.5, 0.23], [4.4, 2.49, 5.23], [3.53, 1.25, 7.38], [6.47, 1.91, 10.06], [6.17, 9.14, 3.62], [5.02, 7.05, 3.04], [4.08, 1.51, 0.44], [8.53, 4.31, 6.99], [1.16, 8.57, 8.28], [7.03, 7.77, 1.55], [8.34, 5.28, 9.18], [2.66, 0.06, 9.34], [5.06, 0.06, 5.66], [3.1, 9.31, 6.92], [10.09, 3.29, 2.03], [6.37, 4.44, 7.99], [5.24, 10.24, 9.04], [4.66, 3.34, 9.49], [5.69, 2.06, 7.59], [8.77, 2.99, 10.23], [4.05, 3.78, 7.22], [8.95, 1.63, 3.7]], "Ni": [[7.93, 0.06, 9.62], [2.61, 10.25, 1.51], [3.56, 1.8, 2.93], [3.69, 9.15, 3.43], [2.42, 2.76, 8.93], [9.53, 7.56, 1.74], [0.06, 3.06, 7.97], [10.19, 6.28, 7.95], [6.26, 6.98, 9.38], [7.75, 8.65, 5.6], [7.73, 6.94, 3.79], [7.01, 0.14, 7.16], [7.95, 2.33, 8.09], [0.67, 9.41, 5.93], [0.72, 1.72, 10.12], [0.76, 10.21, 3.5], [3.82, 7.47, 5.25], [3.81, 8.15, 9.0], [9.24, 9.36, 7.8], [5.47, 8.37, 7.06], [1.3, 2.3, 3.74], [6.78, 0.21, 1.46], [1.73, 6.67, 9.71], [1.56, 8.07, 2.27], [8.69, 7.94, 9.75], [9.46, 5.83, 5.44], [8.55, 9.54, 3.28], [0.85, 4.65, 4.05], [5.02, 5.94, 6.74], [9.23, 1.01, 1.35], [1.96, 2.75, 6.25], [1.39, 7.01, 6.07], [4.72, 8.7, 0.98], [6.55, 5.16, 2.48], [9.88, 3.1, 5.43], [8.52, 4.17, 3.74], [1.09, 0.77, 7.62], [6.93, 5.11, 5.41], [0.43, 4.34, 9.94], [9.13, 1.0, 6.39], [7.27, 2.49, 5.63], [2.77, 5.02, 5.6], [10.11, 7.92, 4.19], [6.03, 1.38, 3.65], [2.09, 5.05, 7.97], [3.38, 6.38, 1.1], [4.74, 4.91, 4.28], [7.66, 6.79, 7.27], [2.15, 3.24, 1.5], [0.9, 5.67, 1.66]], "P": [[2.92, 3.85, 3.62], [8.58, 9.37, 1.09], [5.5, 6.24, 0.91], [9.59, 1.08, 8.68], [2.58, 8.39, 0.39], [4.8, 0.19, 2.22], [6.37, 3.54, 3.94], [7.11, 8.73, 8.39], [0.67, 4.64, 6.41], [7.46, 0.35, 4.98], [10.04, 6.37, 10.25], [2.56, 4.59, 10.26], [0.62, 1.17, 5.42], [9.61, 7.76, 6.41], [9.69, 5.96, 3.23], [1.01, 1.27, 1.85], [6.07, 7.15, 5.25], [1.94, 8.44, 4.41], [3.2, 6.93, 7.33]]}}, "density": {"method": "The volume that VASP's r²SCAN gave after the learned potential's quench.", "known_error": "Against 31 measured amorphous metals it was 3% high on average, and its root-mean-square error in a change was 9%.", "g_per_cm3": 8.02}, "resistivity": {"method": "Calculated by the Kubo–Greenwood formula, in r²SCAN without spin, by our plane-wave PAW DFT code, at 500 eV on a shifted 3×3×3 mesh. The formula's delta function is broadened to a half-width of 0.1 eV at 1/e of its height. The conductivity is averaged over the axes. The structure is VASP's relaxed one, with no thermal motion, so the temperature enters only by the Fermi function. Spin–orbit coupling, localisation beyond the cell, and a real sample's impurities, voids and surfaces are left out.", "known_error": "It narrowly missed our bar on 93 measured amorphous metals with under 40% of Mn, Fe and Co. It was about 10% low on average, and the root-mean-square error of the logarithm was 26% (32% among films), against 53% for one constant. By a split made afterwards, the 71 that are based on transition metals give 21% against 28%, with 83% of clearly different pairs in the right order, where our bar is 85%. All ten that measure over 300 µΩ cm came out at 0.4 to 0.7 of that. Only one of the 93 held nitrogen, and none was a boride or phosphide of an early transition metal.", "at_300_k_microohm_cm": 139.0, "at_other_broadenings_microohm_cm": {"0.05 eV": 147.0, "0.2 eV": 139.0, "0.4 eV": 147.0}, "notes_on_the_results": {"cautions": ["Among the checked alloys that were calculated at 100 to 200 µΩ cm, one constant did as well as this method (22%), so a small difference from another such alloy may not be real."]}}, "density_of_states": {"method": "Our sums over the same levels, in r²SCAN without spin, by our plane-wave PAW DFT code, each broadened by exp(−x²/s²) with s = 0.15 eV, and counting both spins.", "known_error": "It wasn't checked against measurements. A measured Sommerfeld coefficient is larger than the bare one, by the electrons' coupling to vibrations and spins.", "at_the_fermi_level_per_ev_and_atom": 0.48}, "run_times": ["r²SCAN ground state and Kubo–Greenwood sums in our DFT code (98 atoms): 180 s on 16 vCPUs (AMD EPYC)."]}